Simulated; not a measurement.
{"formula": "HfSbSe4", "space_group": "C2/m", "property": "plasma frequency and Fermi velocity", "method": {"name": "r²SCAN+rVV10", "program": "The DFT code and BoltzTraP2 26.3.1", "known_error": "In our tests on 28 metals, its plasma frequencies missed the measured ones by 13% in the median and were mostly too high, most of all in the magnets Fe and FeSn, at 1.7 and 2.6 times the measured."}, "notes": ["BoltzTraP2 interpolated the bands from 352 irreducible k-points. The sums over the Fermi surface are at 300 K, without spin–orbit coupling. The plasma frequency is Drude's, unscreened. All electrons are taken to have one mean free path λ, which isn't calculated. Correlations that make electrons heavier are left out."], "structure": {"cell": {"a": 14.077, "b": 3.78, "c": 6.751, "beta": 118.44}, "sites": [["Hf", "2a", 0, 0, 0], ["Sb", "2d", 0, 0.5, 0.5], ["Se", "4i", 0.129, 0, 0.448], ["Se", "4i", 0.3752, 0, 0.0382]], "relaxed_in": "r²SCAN+rVV10", "starting_structure": "a calculated one from the Alexandria database"}, "values": {"plasma_frequency_eV": 2.76, "rms_fermi_velocity_1e5_m_per_s": 4.79, "resistivity_times_mean_free_path_1e-16_ohm_m2": 34.3, "lowest_plasma_frequency_eV": 1.29, "highest_plasma_frequency_eV": 3.56, "resistivity_times_mean_free_path_along_best_axis_1e-16_ohm_m2": 23.1, "resistivity_times_mean_free_path_along_worst_axis_1e-16_ohm_m2": 94.5}, "ground_state": {"method": "r²SCAN+rVV10", "program": "dft", "energy_above_hull_meV_per_atom": 48, "magnetic_order": "none"}, "notes_on_the_results": {"notes": ["The plasma frequency is 3.56 eV at 5° from c, 2.90 along b and 1.29 at 5° from the normal to the bc plane, with a root mean square of 2.76. On their own k-mesh, these sums have 0.33 states per eV and atom at the Fermi level.", "The resistivity times λ is 23.1 × 10⁻¹⁶ Ω m² at 4° from c, 29.9 along b and 94.5 at 4° from the normal to the bc plane, with a harmonic mean of 34.3."]}, "run_times": {"this_property": ["r²SCAN+rVV10 single point with band energies, 3 runs (6 atoms, 288 k-points): from 8 s (bands at 137 k-points) to 13 s (bands at 320 k-points) on 16 vCPUs (AMD EPYC), summing to 29 s.", "BoltzTraP2, band interpolation and Boltzmann transport, 2 runs (6 atoms, 3 bands): 4 s (137 irreducible k-points) and 4 s (352 irreducible k-points) on 4 vCPUs (AMD EPYC).", "Together these used 8.3 vCPU-minutes."]}}